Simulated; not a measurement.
{"formula": "Sr6Sb3O2", "space_group": "I4/mmm", "property": "relaxed structure and formation energy", "method": {"name": "r²SCAN+rVV10", "program": "dft"}, "notes": ["A learned potential took the relaxation's first steps, and DFT finished it. No distortion of lower symmetry was looked for, except any that an order of spins or orbitals brings, so the crystal may be unstable against one.", "The values with spin–orbit coupling rest on a further run, with no atom moved. All the others leave it out.", "The hull is built from a list of measured and predicted phases of these elements, in the same method. Most of those were relaxed by a learned potential and then loosely by DFT, which in a few left the potential's cell as it was.", "The states at the Fermi level are averaged over about 0.1 eV.", "A label such as Sr1 counts that element's sites, in the structure's order.", "The formation energy is relative to fcc Sr (ferromagnetic in r²SCAN+rVV10, unlike the real metal; the moments lower that metal by about 8 meV per Sr atom), rhombohedral Sb and O₂ molecules.", "Our list of phases has no other structure of this formula, so none was compared."], "values": {"formation_energy_eV_per_atom": -1.868, "energy_above_hull_meV_per_atom": 72, "cohesive_energy_eV_per_atom": 4.21, "band_gap_eV": 0.0, "states_at_fermi_level_per_eV_per_atom": 0.5, "unenhanced_sommerfeld_coefficient_mJ_per_K2_per_mol_of_atoms": 1.19, "density_g_per_cm3": 4.68, "volume_Å3_per_atom": 29.78, "magnetic_order": "none", "formation_energy_with_spin_orbit_eV_per_atom": -1.873, "band_gap_with_spin_orbit_eV": 0.0, "states_at_fermi_level_with_spin_orbit_per_eV_per_atom": 0.42, "dimensions_of_bonding": 3, "is_polar": false, "nearest_neighbours_Å": {"Sr–O": 2.42, "Sr–Sb": 3.36}, "neighbours": {"Sr1": "1 O at 2.42 Å and 5 Sb (1 at 3.41 and 4 at 3.55 Å)", "Sr2": "2 O at 2.53 Å (158° apart) and 4 Sb (2 at 3.36 and 2 at 3.48 Å)", "Sb1": "8 Sr at 3.36 Å [distorted cube]", "Sb2": "9 Sr (1 at 3.41, 4 at 3.48 and 4 at 3.55 Å)", "O": "5 Sr (1 at 2.42 and 4 at 2.53 Å) [OSr₅ square pyramid]"}, "shortest_distances_of_other_pairs_Å": {"Sr–Sr": 3.52}, "lowest_mixture_of_other_formulas": [{"formula": "Sr4Sb2O", "space_group": "I4/mmm", "share_of_atoms": 0.764, "formation_energy_eV_per_atom": -1.845, "structure_is_from": "the Materials Project"}, {"formula": "SrO", "space_group": "Fm-3m", "share_of_atoms": 0.145, "formation_energy_eV_per_atom": -3.043, "structure_is_from": "the Materials Project"}, {"formula": "Sr2Sb3", "space_group": "P2_1/c", "share_of_atoms": 0.091, "formation_energy_eV_per_atom": -0.97, "structure_is_from": "the Materials Project"}], "energy_above_that_mixture_meV_per_atom": 72}, "structure": {"cell": {"a": 4.972, "c": 26.502}, "sites": [["Sr", "4e", 0, 0, 0.3056], ["Sr", "8g", 0, 0.5, 0.0851], ["Sb", "2a", 0, 0, 0], ["Sb", "4e", 0, 0, 0.1768], ["O", "4e", 0, 0, 0.3969]], "relaxed_in": "r²SCAN+rVV10", "before_relaxation": {"source": "a calculated one from the Alexandria database", "space_group": "I4/mmm", "cell": {"a": 5.03, "c": 26.713}, "sites": [["Sr", "4e", 0, 0, 0.3058], ["Sr", "8g", 0, 0.5, 0.0851], ["Sb", "2a", 0, 0, 0], ["Sb", "4e", 0, 0, 0.1766], ["O", "4e", 0, 0, 0.3969]]}}, "notes_on_the_results": {"notes": ["No lower state came from starting with parallel or opposed spins. The first, coarse run had moments, which died in the relaxation."], "on_the_method": {"known_error": "On compounds with a large volume per atom in our tests, it missed measured formation enthalpies by 0.06 eV per atom and volumes by 1.7% on average. Its competing phases and elements may have used any of our builds. Put on one zero, their energies agreed within 0.13 meV per atom in nine of ten, but about one magnetic run in fifty ended in another state."}}, "run_times": {"relaxation_and_ground_state": ["The learned potential PET-MAD, first guess at the structure, which DFT may not use (11 atoms): 9 s on 4 vCPUs (AMD EPYC).", "r²SCAN+rVV10 single point, 7 runs (11 atoms): from 12 s (25 k-points, spin-polarised) to 32 s (128 k-points, spin-polarised, light settings) on 4 vCPUs (AMD EPYC), summing to 2.5 min.", "r²SCAN+rVV10 single point, 3 runs (22 atoms, 64 k-points, spin-polarised, light settings): 10 to 12 s each on 16 vCPUs (AMD EPYC), summing to 33 s.", "r²SCAN+rVV10 relaxation, 2 runs (11 atoms, 128 k-points, spin-polarised, 5 steps): 15 to 16 s each on 16 vCPUs (AMD EPYC).", "r²SCAN+rVV10 single point with band energies (11 atoms, 128 k-points, bands at 91 k-points): 23 s on 16 vCPUs (Intel Xeon).", "r²SCAN+rVV10 single point with density of states (11 atoms, 64 k-points, 512-point k-mesh for the density of states): 9 s on 16 vCPUs (AMD EPYC).", "r²SCAN+rVV10+SOC single point with density of states (11 atoms, 64 k-points, 512-point k-mesh for the density of states): 22 s on 16 vCPUs (AMD EPYC).", "Together these used 42 vCPU-minutes."]}}